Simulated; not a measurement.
{"formula": "Co2CrIn", "space_group": "Fm-3m", "property": "relaxed structure and formation energy", "method": {"name": "r²SCAN", "program": "dft", "known_error": "On magnetic metals in our tests, it missed measured formation enthalpies by 0.08 eV per atom and volumes by 2% on average. Its competing phases and elements may have used one too. Put on one zero, their energies agreed within 0.13 meV per atom in nine of ten, but about one magnetic run in fifty ended in another state."}, "notes": ["A learned potential took the relaxation's first steps, and DFT finished it. No distortion of lower symmetry was looked for, except any that an order of spins or orbitals brings, so the crystal may be unstable against one.", "The hull is built from a list of measured and predicted phases of these elements, in the same method. Most of those were relaxed by a learned potential and then loosely by DFT, which in a few left the potential's cell as it was.", "In our tests the cohesive energies of 22 transition metals missed by 0.4 eV per atom on average, and a compound carries its elements' errors in proportion.", "The states at the Fermi level are averaged over about 0.1 eV.", "Our list of phases has no other structure of this formula, so none was compared.", "r²SCAN puts the magnetic metals Cr, Fe and Co too low in energy beside many of their compounds, so one that has been made can seem unstable, most of all where that element is among its competing phases. In our tests, the formation energies of CoSb, Co₂P, Zr₂Co, HfCo₂, FeGe, FeSi and Cr₃Si lay about 0.1 to 0.2 eV per atom above measured ones, but those of Pt's alloys with Cr or Fe (CrPt₃, FePt, FePt₃ and Fe₃Pt) lay about as far below.", "r²SCAN can give a metal moments that are too large, or that the real one lacks, and can choose the wrong order."], "caution": "Some of these results are doubtful; see the notes after them.", "structure": {"cell": {"a": 6.023}, "sites": [["Co", "8c", 0.25, 0.25, 0.25], ["Cr", "4a", 0, 0, 0], ["In", "4b", 0.5, 0.5, 0.5]], "relaxed_in": "r²SCAN", "before_relaxation": {"source": "a calculated one from the Materials Project", "space_group": "Fm-3m", "cell": {"a": 5.978}, "sites": [["Co", "8c", 0.25, 0.25, 0.25], ["Cr", "4a", 0, 0, 0], ["In", "4b", 0.5, 0.5, 0.5]]}}, "values": {"formation_energy_eV_per_atom": 0.205, "energy_above_hull_meV_per_atom": 209, "cohesive_energy_eV_per_atom": 3.63, "band_gap_eV": 0.0, "states_at_fermi_level_per_eV_per_atom": 0.82, "unenhanced_sommerfeld_coefficient_mJ_per_K2_per_mol_of_atoms": 1.94, "density_g_per_cm3": 8.65, "volume_Å3_per_atom": 13.66, "magnetic_order": "antiferromagnetic", "kind_of_order_is_decided_in_this_method": true, "net_moment_μB_per_formula_unit": 0.0, "dimensions_of_bonding": 3, "is_polar": false, "nearest_neighbours_Å": {"Co–Cr": 2.61, "Co–In": 2.61}, "neighbours": {"Co": "4 Cr at 2.61 Å, 4 In at 2.61 Å and 6 Co at 3.01 Å", "Cr": "8 Co at 2.61 Å and 6 In at 3.01 Å", "In": "8 Co at 2.61 Å and 6 Cr at 3.01 Å"}, "lowest_mixture_of_other_formulas": [{"formula": "Co", "share_of_atoms": 0.417}, {"formula": "CoIn3", "space_group": "P4_2/mnm", "share_of_atoms": 0.333, "formation_energy_eV_per_atom": -0.011, "structure_is_from": "the Materials Project"}, {"formula": "Cr", "share_of_atoms": 0.25}], "energy_above_that_mixture_meV_per_atom": 209}, "measured": ["Measured: saturation moment per atom 0.295 μB (L2_1, 5 K)."], "notes_on_the_results": {"notes": ["The formation energy is relative to ferromagnetic fcc Co (lower in r²SCAN than its usual form), antiferromagnetic bcc Cr and tetragonal In.", "The relaxed crystal is itself among the listed phases, one from the Materials Project, and the Materials Project or the COD lists a sample in its space group.", "In its magnetic order, a distortion strains the crystal by up to 1.0% and shifts atoms by up to 0.04 Å, which is averaged out in the structure that is given."]}, "run_times": {"relaxation_and_ground_state": ["r²SCAN single point, 10 runs: from 5 s (4 atoms, 1,024 k-points, light settings) to 14 s (8 atoms, 512 k-points, spin-polarised, light settings) on 4 vCPUs, summing to 86 s.", "r²SCAN single point, 2 runs (8 atoms, 2,048 k-points, spin-polarised): 12 to 16 s each on 16 vCPUs (AMD EPYC).", "r²SCAN relaxation, 2 runs (4 atoms, 9×9×9 k-mesh, spin-polarised): 9 s (5 steps) and 9 s (6 steps) on 4 vCPUs (AMD EPYC).", "r²SCAN relaxation, 4 runs (spin-polarised): from 7 s (8 atoms, 392 k-points, 6 steps) to 11 s (4 atoms, 16×16×16 k-mesh, 4 steps) on 16 vCPUs (AMD EPYC), summing to 35 s.", "r²SCAN single point (4 atoms, 1,024 k-points, spin-polarised, light settings): 45 s on 4 vCPUs (AMD EPYC).", "r²SCAN single point with band energies (8 atoms, 2,048 k-points, bands at 213 k-points, spin-polarised): 22 s on 16 vCPUs (AMD EPYC).", "Together these used 33 vCPU-minutes."]}}